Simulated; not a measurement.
{"formula": "CaMg3", "space_group": "Fm-3m", "property": "Bader charges", "method": {"name": "r²SCAN, with Bader's analysis of the density", "program": "our DFT code", "known_error": "In our tests on over 100 crystals, our DFT code's and VASP's mean charges of an element differed by 0.01 e in the median, and by about 0.3 e at most, in perchlorates, where our DFT code's match a calculation with all the electrons."}, "notes": ["Sites are numbered by element in the order of the structure's list, and are given only where an element's atoms differ by 0.05 e or more.", "A Bader charge is not an oxidation state: in a salt it's usually smaller, and in an alloy it also counts how the atoms share the space.", "Our own script averages the atoms' charges, and gives any maximum of the density on a bond between two like atoms of a non-metal or metalloid to those atoms.", "Electrons between the atoms, as in an electride, count as an atom's unless the density has a maximum there."], "caution": "The crystal's structure or ground state is in some doubt; see the notes after the results.", "values": {"mean_charges_e": {"Ca": 1.17, "Mg": -0.39}, "charges_of_unlike_sites_e": {"Mg1": 0.42, "Mg2": -0.79}, "mean_basin_volumes_Å3": {"Ca": 16.9, "Mg": 29.0}}, "structure": {"cell": {"a": 7.462}, "sites": [["Ca", "4a", 0, 0, 0], ["Mg", "4b", 0.5, 0.5, 0.5], ["Mg", "8c", 0.25, 0.25, 0.25]], "relaxed_in": "r²SCAN", "starting_structure": "a calculated one from the Materials Project"}, "ground_state": {"method": "r²SCAN", "program": "our DFT code", "energy_above_hull_meV_per_atom": 44, "magnetic_order": "none"}, "notes_on_the_results": {"notes": ["The remaining notes are on the crystal's structure and ground state.", "Learned potentials relaxed some other structures of this formula and put them higher, and DFT didn't calculate them, so one may still be lower."]}, "run_times": {"this_property": ["Our DFT code, r²SCAN single point with Bader charges (4 atoms, 13×13×13 k-mesh): 10 s on 4 vCPUs (AMD EPYC)."]}}